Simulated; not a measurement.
{"formula": "GeSbS", "space_group": "Pnna", "property": "relaxed structure and formation energy", "method": {"name": "r²SCAN+rVV10", "program": "dft", "known_error": "On layered crystals in our tests, it missed measured formation enthalpies by 0.08 eV per atom and volumes by 1.9% on average. Its competing phases and elements may have used one too. Put on one zero, their energies agreed within 0.13 meV per atom in nine of ten, but about one magnetic run in fifty ended in another state."}, "notes": ["The values with spin–orbit coupling rest on a further run, with no atom moved. All the others leave it out.", "The hull is built from a list of measured and predicted phases of these elements, in the same method. Most of those were relaxed by a learned potential and then loosely by DFT, which in a few left the potential's cell as it was.", "A label such as Ge1 counts that element's sites, in the structure's order.", "Our list of phases has no other structure of this formula, so none was compared.", "The gap in r²SCAN+rVV10 is typically 20 to 30% too narrow, by our tests."], "values": {"formation_energy_eV_per_atom": -0.185, "energy_above_hull_meV_per_atom": 15, "cohesive_energy_eV_per_atom": 3.5, "band_gap_eV": 1.66, "gap_is_direct": false, "least_direct_gap_eV": 1.74, "density_g_per_cm3": 4.34, "volume_Å3_per_atom": 28.86, "magnetic_order": "none", "formation_energy_with_spin_orbit_eV_per_atom": -0.183, "band_gap_with_spin_orbit_eV": 1.63, "least_direct_gap_with_spin_orbit_eV": 1.7, "dimensions_of_bonding": 2, "is_polar": false, "nearest_neighbours_Å": {"Ge–S": 2.24, "Ge–Sb": 2.64}, "neighbours": {"Ge1": "2 S at 2.24 Å (101° apart) and 2 Sb at 2.68 Å [GeS₂Sb₂ tetrahedron, angles 100 to 114°]", "Ge2": "2 S at 2.25 Å (109° apart) and 2 Sb at 2.64 Å [GeS₂Sb₂ tetrahedron, angles 100 to 119°]", "Sb": "2 Ge at 2.64 and 2.68 Å and 1 Sb at 2.85 Å", "S": "2 Ge at 2.24 and 2.25 Å (99° apart)"}, "shortest_distances_of_other_pairs_Å": {"Ge–Ge": 3.42}, "lowest_mixture_of_other_formulas": [{"formula": "GeS2", "space_group": "I-42d", "share_of_atoms": 0.5, "formation_energy_eV_per_atom": -0.399, "structure_is_from": "the Materials Project"}, {"formula": "Sb", "share_of_atoms": 0.333}, {"formula": "Ge", "share_of_atoms": 0.167}], "energy_above_that_mixture_meV_per_atom": 15}, "structure": {"cell": {"a": 5.291, "b": 10.404, "c": 12.58}, "sites": [["Ge", "4c", 0.25, 0, 0.2489], ["Ge", "4d", 0.6685, 0.25, 0.25], ["Sb", "8e", 0.0779, 0.6053, 0.8856], ["S", "8e", 0.077, 0.6405, 0.3646]], "relaxed_in": "r²SCAN+rVV10", "before_relaxation": {"source": "a guess, made by putting other elements into a known structure and scaling its cell", "space_group": "Pnna", "cell": {"a": 5.428, "b": 10.848, "c": 12.531}, "sites": [["Ge", "4c", 0.25, 0, 0.236], ["Ge", "4d", 0.7127, 0.25, 0.25], ["Sb", "8e", 0.0781, 0.5852, 0.8718], ["S", "8e", 0.0712, 0.6565, 0.3909]]}}, "notes_on_the_results": {"notes": ["DFT reaches this structure both by itself and after a learned potential has taken the relaxation's first steps. No distortion of lower symmetry was looked for, except any that an order of spins or orbitals brings, so the crystal may be unstable against one.", "The strongest bonds, judged by their lengths, form layers, and the shortest contact between those is Sb–Sb at 3.71 Å.", "The formation energy is relative to diamond Ge, rhombohedral Sb and orthorhombic S₈.", "No moments survive from a start with parallel spins.", "The band gap is indirect, from a point near k = (0.31, 0, 0) to a point near k = (0.23, 0.39, 0.5). The least direct gap lies at a point near k = (0.2, 0, 0). Here k is in the reciprocal axes of the conventional cell."]}, "run_times": {"relaxation_and_ground_state": ["The learned potential PET-MAD, first guess at the structure, which DFT may not use (24 atoms): 21 s on 4 vCPUs (AMD EPYC).", "r²SCAN+rVV10 single point, 2 runs (24 atoms, 16 k-points, spin-polarised): 14 to 15 s each on 16 vCPUs (AMD EPYC).", "r²SCAN+rVV10 single point (24 atoms, 8 k-points): 18 s on 4 vCPUs (AMD EPYC).", "r²SCAN+rVV10 relaxation, 4 runs (24 atoms): from 17 s (8 k-points, 8 steps) to 25 s (16 k-points, 8 steps) on 16 vCPUs (AMD EPYC), summing to 77 s.", "r²SCAN+rVV10 single point with band energies, 3 runs (24 atoms, 16 k-points): from 11 s (bands at 10 k-points) to 21 s (bands at 38 k-points) on 16 vCPUs (AMD EPYC), summing to 51 s.", "r²SCAN+rVV10+SOC single point with band energies (24 atoms, 8 k-points, bands at 16 k-points): 32 s on 16 vCPUs (AMD EPYC).", "Together these used 53 vCPU-minutes."]}}